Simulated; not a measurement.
{"formula": "Ca2Ga2SiO6(OH)2", "space_group": "I-42m", "property": "Seebeck coefficient against doping and temperature", "of": {"carriers": "holes"}, "method": {"name": "Boltzmann equation at a constant relaxation time, on r²SCAN's bands with spin–orbit coupling", "program": "The DFT code and BoltzTraP2 26.3.1", "known_error": "In our only tests with gaps over 1 eV in r²SCAN, on three oxides and TiCoSb, whose gaps reach 2.2 eV, it fell short of all 14 measured coefficients, typically by a third."}, "notes": ["BoltzTraP2 interpolated the bands from 68 k-points that symmetry leaves distinct, and misses further points near the edges by about 1 meV.", "Each mass is that of one parabolic band with as many holes and the same conductivity or Seebeck coefficient.", "The values without an axis are for grains of all orientations side by side.", "While one sign of carrier conducts, the coefficient depends on how the relaxation time changes with energy, and not on its length. The second set of values has scattering in proportion to the density of states, which in doped crystals missed measurements by more, nearly always falling short, and sometimes had the wrong sign.", "Doping only moves the Fermi level in the static crystal's bands, which is crude at 10²¹ per cm³. Phonon drag and polarons are left out, and whether the crystal can be so doped or so heated isn't calculated.", "The remaining notes are on the crystal's structure and ground state.", "The gap in r²SCAN is typically 20 to 30% too narrow, by our tests."], "caution": "Some of these results are doubtful; see the notes after them.", "structure": {"cell": {"a": 8.935, "c": 8.91}, "sites": [["Ca", "8i", 0.1399, 0.1399, 0.3576], ["Ga", "8f", 0.2559, 0, 0], ["H", "8i", 0.1845, 0.1845, 0.6591], ["Si", "4d", 0, 0.5, 0.25], ["O", "8i", 0.1145, 0.1145, 0.6172], ["O", "8i", 0.1497, 0.1497, 0.0896], ["O", "16j", 0.0867, 0.3763, 0.8536]], "relaxed_in": "r²SCAN", "starting_structure": "a calculated one from the Materials Project"}, "values": {"net_doping_per_cm3": [1e+18, 1e+19, 1e+20, 1e+21], "seebeck_coefficient_microvolt_per_K": {"300 K": [787, 589, 390, 187], "600 K": [823, 625, 426, 225], "900 K": [854, 655, 457, 257]}, "seebeck_coefficient_with_scattering_by_density_of_states_microvolt_per_K": {"300 K": [782, 583, 385, 184], "600 K": [829, 631, 433, 233], "900 K": [872, 674, 476, 278]}, "seebeck_coefficient_by_axis_microvolt_per_K": {"a": {"300 K": [786, 588, 389, 186], "600 K": [819, 620, 422, 220], "900 K": [848, 650, 451, 251]}, "c": {"300 K": [793, 594, 396, 198], "600 K": [859, 660, 462, 265], "900 K": [890, 692, 494, 296]}}, "conductivity_over_relaxation_time_1e18_per_ohm_m_s": {"300 K": [0.0022, 0.022, 0.22, 2.0], "600 K": [0.0012, 0.012, 0.12, 1.1], "900 K": [0.00078, 0.0078, 0.077, 0.73]}, "conductivity_over_relaxation_time_by_axis_1e18_per_ohm_m_s": {"a": {"300 K": [0.003, 0.03, 0.3, 2.7], "600 K": [0.0016, 0.016, 0.15, 1.4], "900 K": [0.001, 0.01, 0.1, 0.94]}, "c": {"300 K": [0.00061, 0.0061, 0.061, 0.55], "600 K": [0.00039, 0.0039, 0.039, 0.37], "900 K": [0.00031, 0.0031, 0.031, 0.3]}}, "fermi_level_below_the_valence_band_top_eV": {"300 K": [-0.2, -0.14, -0.08, -0.02], "600 K": [-0.44, -0.32, -0.2, -0.08], "900 K": [-0.69, -0.51, -0.33, -0.15]}, "conductivity_mass_in_electron_masses": {"300 K": [13, 13, 13, 14], "600 K": [24, 24, 24, 26], "900 K": [36, 36, 36, 39]}, "seebeck_mass_in_electron_masses": {"300 K": [9.7, 9.7, 9.6, 8.6], "600 K": [6.4, 6.4, 6.4, 6.0], "900 K": [5.4, 5.4, 5.4, 5.2]}, "highest_power_factor_over_relaxation_time_1e10_W_per_m_K2_s": {"300 K": 7.0, "600 K": 5.5, "900 K": 4.8}, "doping_at_that_power_factor_per_cm3": {"300 K": 9e+20, "600 K": 1e+21, "900 K": 1e+21}, "seebeck_coefficient_at_that_power_factor_microvolt_per_K": {"300 K": 197, "600 K": 225, "900 K": 257}, "gap_of_these_bands_eV": 4.36}, "ground_state": {"method": "r²SCAN", "program": "dft", "energy_above_hull_meV_per_atom": 0, "magnetic_order": "none"}, "notes_on_the_results": {"notes": ["The holes are so heavy that they may hop rather than move in bands, which the calculation assumes.", "The bands have a gap of 4.36 eV, against a gap of 4.36 eV without spin–orbit coupling.", "Within 0.3 eV of their top, the valence bands have maxima at Γ (one valley, shared by 2 bands), at the zone-boundary point k = (1, 0, 0) (one valley, 0.08 eV lower), at a point near k = (0.33, 0.33, 0) (4 valleys, in one spin–orbit branch, 0.11 eV lower), at the zone-boundary point k = (0.5, 0.5, 0.5) (one valley, 0.14 eV lower) and further off at other points. Here k is in the reciprocal axes of the conventional cell. Valleys with a barrier of under 15 meV between them count as one. Where the coupling parts the spins, a valley that is named for a point may lie beside it.", "The highest power factor is sought among the dopings of 10¹⁷ to 10²¹ per cm³ that give the coefficient the carriers' own sign, and leave the Fermi level within 0.5 eV of the gap. At 600 and 900 K it is still rising at one of those limits.", "The remaining notes are on the crystal's structure and ground state.", "The crystal's relaxation began in space group I-4 with 30 atoms in the primitive cell, and ended within 0.03 Å of the higher symmetry of space group I-42m."]}, "run_times": {"this_property": ["r²SCAN+SOC single point with band energies, 3 runs (30 atoms, 3×3×3 k-mesh): from 22 s (bands at 24 k-points) to 78 s (bands at 52 k-points) on 16 vCPUs, summing to 2.4 min.", "BoltzTraP2, band interpolation and Boltzmann transport (30 atoms, 36 bands, 68 irreducible k-points): 6 s on 4 vCPUs (AMD EPYC).", "BoltzTraP2, band interpolation and search for valleys (30 atoms, 36 bands, 68 irreducible k-points): 2 s on 4 vCPUs (AMD EPYC).", "Together these used 39 vCPU-minutes."]}}